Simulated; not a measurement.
{"formula": "DyBO3", "space_group": "P-1", "property": "band gap under pressure", "method": {"name": "r²SCAN, from cells of slightly less and more volume with the shape and atoms relaxed, at 0 K", "program": "our DFT code", "known_error": "In our tests of r²SCAN on nine mostly stiff crystals without moments, the gap's dE/d ln V was on average 1.0 eV from the measured one and its dE/dP 7 meV per GPa, though a soft crystal's error per GPa can be many times that; none of those tests used our PAW files with 4f in the core."}, "notes": ["The remaining notes are on the crystal's structure and ground state.", "The measured crystal that matches it was made under high pressure, and may be only metastable at normal pressure.", "A real form can lie above another if it is made at high pressure or temperature. DFT can also misrank two forms, as r²SCAN puts rutile above anatase, and hcp Co above bcc.", "Dy is calculated as trivalent, with its 4f electrons held in the core, so their moment and levels are left out. Its PAW file is pslibrary's, regenerated with an added f projector that was set by agreement with VASP.", "The gap in r²SCAN is usually too narrow, but the 4f levels that are left out, above all Pr's and Tb's, can really lie inside a wide gap, and make the real one narrower still."], "caution": "Some of these results are doubtful; see the notes after them.", "values": {"gap_slope_with_pressure_meV_per_GPa": null, "gap_slope_with_log_volume_eV": null, "least_direct_gap_slope_with_log_volume_eV": null, "hydrostatic_bulk_modulus_GPa": null}, "structure": {"cell": {"a": 6.109, "b": 6.35, "c": 6.354, "alpha": 92.3, "beta": 107.82, "gamma": 108.03}, "sites": [["Dy", "2i", 0.0542, 0.3435, 0.2712], ["Dy", "2i", 0.4396, 0.2209, 0.8189], ["B", "2i", 0.0225, 0.7863, 0.2386], ["B", "2i", 0.4853, 0.2675, 0.2793], ["O", "2i", 0.0355, 0.0243, 0.774], ["O", "2i", 0.0906, 0.3688, 0.6451], ["O", "2i", 0.1528, 0.7174, 0.1246], ["O", "2i", 0.3697, 0.385, 0.1274], ["O", "2i", 0.3815, 0.8392, 0.7958], ["O", "2i", 0.4451, 0.261, 0.4762]], "relaxed_in": "r²SCAN", "starting_structure": "a measured one from the Crystallography Open Database"}, "ground_state": {"method": "r²SCAN", "program": "our DFT code", "energy_above_hull_meV_per_atom": 23, "band_gap_eV": 6.13, "magnetic_order_without_4f_moments": "none"}, "notes_on_the_results": {"notes": ["Under pressure the structure rearranges, with atoms moving by up to 0.13 Å, so the numbers that follow may be far off, and don't count as results. With 2% less and more volume (steps of 0.02 in ln V), and the shape and atoms relaxed, the pressure changes by +1.38 and −1.93 GPa, which is a bulk modulus of 82.7 GPa. Each 1% of volume changes a by 0.35%, b by 0.13% and c by 0.08%, and the angles too. The r²SCAN gap changes by −16 meV when squeezed and by −65 meV when stretched. Those make no single slope. The squeezed side alone gives a dE/d ln V of 0.78 eV and the stretched side −3.26, and neither counts as a result. The least direct gap changes by +44 meV when squeezed and by −100 meV when stretched. Those make no single slope. The squeezed side alone gives a dE/d ln V of −2.18 eV and the stretched side −4.99, and neither counts as a result.", "The remaining notes are on the crystal's structure and ground state.", "The crystal lies 23 meV per atom above another structure of this formula, one built by analogy with a form of ErBO₃, in space group C2/c."]}, "run_times": {"this_property": ["Our DFT code, r²SCAN relaxation in a fixed cell, 11 runs (20 atoms, 175 k-points): from 15 s (1 step) to 36 s (5 steps) on 16 vCPUs (AMD EPYC), summing to 5.5 min.", "Our DFT code, r²SCAN single point with band energies, 3 runs (20 atoms, 48 k-points): from 9 s (bands at 77 k-points) to 9 s (bands at 76 k-points) on 16 vCPUs (AMD EPYC), summing to 27 s.", "Together these used 95 vCPU-minutes."]}}